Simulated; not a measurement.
{"formula": "WRh6Sn", "space_group": "P4/mmm", "property": "optical response and colour of a metal", "method": {"name": "r²SCAN", "program": "dft", "known_error": "In our tests on 21 metals, its reflectance near 633 nm missed the measured one by 4 percentage points in the median, but by 19 to 28 in copper, TiN and AuAl₂, and in an earlier test by 38 in VN."}, "notes": ["The spectrum is that of independent particles, without local fields or spin–orbit coupling. The free electrons' damping isn't calculated, but taken as 0.1 eV. The transitions between bands are smeared by 0.1 eV, and their lifetimes, which would smooth peaks and dips, are left out.", "A reflectance is a flat surface's at normal incidence, and the colour is that of its mirror reflection in daylight. They and ε are means over polarisations. The film is free-standing and has that mean ε, and the sunlight is AM1.5G. The sphere is far smaller than the wavelength, and a value for a range is a mean over photon energy. The dip is the lowest clear local minimum from 390 to 750 nm, and its place is only rough.", "The lowest plasmon is taken as the first energy at which ε₁ rises through zero with an ε₂ under 2, or under 5 if that zero is sharp."], "structure": {"cell": {"a": 3.873, "c": 7.783}, "sites": [["W", "1a", 0, 0, 0], ["Rh", "1c", 0.5, 0.5, 0], ["Rh", "1d", 0.5, 0.5, 0.5], ["Rh", "4i", 0, 0.5, 0.2363], ["Sn", "1b", 0, 0, 0.5]], "relaxed_in": "r²SCAN", "starting_structure": "a calculated one from the Alexandria database"}, "values": {"unscreened_plasma_energy_of_free_electrons_eV": 4.41, "least_unscreened_plasma_energy_over_polarisations_eV": 3.89, "polarisation_of_plasmon_and_onset": "across c", "lowest_plasmon_eV": null, "interband_onset_eV": null, "reflectance_percent": {"450 nm": 69, "550 nm": 68, "633 nm": 65, "650 nm": 65}, "permittivity_at_633_nm": {"ε1": 2.4, "ε2": 44}, "dip_in_reflectance": {"wavelength_nm": 410, "reflectance_percent": 64}, "interband_ε2": {"0.5 eV": 51, "0.75 eV": 37, "1 eV": 51, "1.25 eV": 58, "1.5 eV": 54, "2 eV": 43, "3 eV": 22, "5 eV": 7.1}, "colour_CIELAB": {"L*": 86, "a*": -2, "b*": -1, "C*": 3}, "sunlight_absorbed_by_an_opaque_piece_percent": 34, "daylight_through_a_10_nm_film_percent": 8, "width_of_hyperbolic_range_eV": 0.0, "absorption_of_a_small_sphere_in_water_um2_per_um3": {"400 to 700 nm": 7.5, "700 to 1350 nm": 2.4}, "mean_interband_ε2_from_800_to_2500_nm": 49}, "ground_state": {"method": "r²SCAN", "program": "dft", "energy_above_hull_meV_per_atom": 0, "magnetic_order": "none"}, "notes_on_the_results": {"notes": ["The free electrons' plasma energy is 4.41 eV (4.7 across c and 3.9 along c). The plasmon is given for light polarised across c, where the crystal conducts best. That polarisation's ε₁ first rises through zero at 0.67 eV, but with an ε₂ of 35 that is too damped to count as a plasmon. That polarisation has no plasmon up to 24 eV.", "Up to 8 eV, the mean ε₂ of the transitions between bands has a local peak of 58 at 1.2 eV. For light polarised across c, the ε₂ of the transitions between bands is already over 1 at 0.3 eV, the lowest energy that is looked at, so no onset is given.", "At 633 nm, by axis, ε is −0.83 + 46i across c and 8.8 + 40i along c. Depending on the polarisation, it reflects 66% across c and 61% along c, a contrast of 5 points.", "The absorption of a small sphere of it in water has no strong, clear peak between 0.5 and 5 eV, but rises to 68 μm² per μm³ by 5 eV. The sphere's plasmon needs ε₁ near −3.5 and a small ε₂.", "From 1.91 eV to 2.06 eV, ε₁ is negative for one polarisation and positive for another, and that is the widest of several such stretches. But to count as hyperbolic it has to be larger in size than ε₂ in both, and no such range is 0.05 eV wide. Within that stretch it comes nearest at 2.00 eV, where ε is −0.89 + 45i across c and 9.3 + 41i along c."]}, "run_times": {"this_property": ["r²SCAN single point with independent-particle optics (8 atoms, 512 k-points, 72 empty bands, k·p interpolation between the k-points): 18 min on 4 vCPUs (AMD EPYC)."]}}